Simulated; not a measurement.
{"formula": "Y2CoGe4", "space_group": "Amm2", "property": "relaxed structure and formation energy", "method": {"name": "r²SCAN", "program": "dft", "known_error": "On alloys and other crystals with few anions or none in our tests, it missed measured formation enthalpies by 0.05 eV per atom and volumes by 1.5% on average. Its competing phases and elements may have used any of our builds. Put on one zero, their energies agreed within 0.13 meV per atom in nine of ten, but about one magnetic run in fifty ended in another state."}, "notes": ["A learned potential took the relaxation's first steps, and DFT finished it. No distortion of lower symmetry was looked for, except any that an order of spins or orbitals brings, so the crystal may be unstable against one.", "The hull is built from a list of measured and predicted phases of these elements, in the same method. Most of those were relaxed by a learned potential and then loosely by DFT, which in a few left the potential's cell as it was.", "In our tests the cohesive energies of 22 transition metals missed by 0.4 eV per atom on average, and a compound carries its elements' errors in proportion.", "The states at the Fermi level are averaged over about 0.1 eV.", "A label such as Y1 counts that element's sites, in the structure's order.", "The formation energy is relative to hcp Y (ferromagnetic in r²SCAN, unlike the real metal; the moments lower that metal by about 40 meV per Y atom), ferromagnetic fcc Co (lower in r²SCAN than its usual form) and diamond Ge.", "Our list of phases has no other structure of this formula, so none was compared.", "r²SCAN puts the magnetic metals Cr, Fe and Co too low in energy beside many of their compounds, so one that has been made can seem unstable, most of all where that element is among its competing phases. In our tests, the formation energies of CoSb, Co₂P, Zr₂Co, HfCo₂, FeGe, FeSi and Cr₃Si lay about 0.1 to 0.2 eV per atom above measured ones, but those of Pt's alloys with Cr or Fe (CrPt₃, FePt, FePt₃ and Fe₃Pt) lay about as far below."], "values": {"formation_energy_eV_per_atom": -0.653, "energy_above_hull_meV_per_atom": 12, "cohesive_energy_eV_per_atom": 4.72, "band_gap_eV": 0.0, "states_at_fermi_level_per_eV_per_atom": 0.44, "unenhanced_sommerfeld_coefficient_mJ_per_K2_per_mol_of_atoms": 1.04, "density_g_per_cm3": 6.53, "volume_Å3_per_atom": 19.16, "magnetic_order": "none", "list_of_orders": [{"order": "spins opposed in all of the Co–Co pairs at 4.05 Å, none at 4.12 Å and none at 8.28 Å (0.4 μB on Co)", "energy_meV_per_magnetic_atom": -1.7}, {"order": "spins opposed in none of the Co–Co pairs at 4.05 Å, all at 4.12 Å and half at 8.28 Å (0.5 μB on Co)", "energy_meV_per_magnetic_atom": -0.1}, {"order": "no moments", "energy_meV_per_magnetic_atom": 0}], "dimensions_of_bonding": 3, "is_polar": true, "nearest_neighbours_Å": {"Co–Ge": 2.28, "Ge–Ge": 2.58, "Y–Ge": 2.99}, "neighbours": {"Y1": "10 Ge at 2.99 to 3.22 Å", "Y2": "10 Ge at 3.04 to 3.27 Å and 4 Co at 3.19 Å", "Co": "5 Ge (1 at 2.28, 2 at 2.29 and 2 at 2.33 Å) and 5 Y (4 at 3.19 and 1 at 3.27 Å)", "Ge1 and Ge4": "2 Co at 2.29 to 2.33 Å (125° apart), 4 Ge at 2.89 Å and 4 Y at 2.99 to 3.17 Å", "Ge2": "1 Co at 2.28 Å, 2 Ge at 2.58 Å and 6 Y (4 at 3.04 and 2 at 3.22 Å)", "Ge3": "2 Ge at 2.58 Å (103° apart) and 6 Y (4 at 3.02 and 2 at 3.27 Å)"}, "shortest_distances_of_other_pairs_Å": {"Y–Y": 3.97}, "lowest_mixture_of_other_formulas": [{"formula": "Y3CoGe6", "space_group": "Cmcm", "share_of_atoms": 0.857, "formation_energy_eV_per_atom": -0.683, "structure_is_from": "our own calculations"}, {"formula": "YCo2Ge2", "space_group": "I4/mmm", "share_of_atoms": 0.143, "formation_energy_eV_per_atom": -0.557, "structure_is_from": "the Materials Project"}], "energy_above_that_mixture_meV_per_atom": 12}, "structure": {"cell": {"a": 4.054, "b": 4.124, "c": 16.045}, "sites": [["Y", "2a", 0, 0, 0], ["Y", "2b", 0.5, 0, 0.2126], ["Co", "2a", 0, 0, 0.7965], ["Ge", "2a", 0, 0, 0.3637], ["Ge", "2a", 0, 0, 0.6544], ["Ge", "2b", 0.5, 0, 0.5546], ["Ge", "2b", 0.5, 0, 0.8628]], "relaxed_in": "r²SCAN", "before_relaxation": {"source": "a calculated one, made by putting other elements into a structure from the Materials Project or the Crystallography Open Database and relaxing it with the learned potential PET-OMat", "space_group": "Amm2", "cell": {"a": 4.079, "b": 4.187, "c": 15.829}, "sites": [["Y", "2a", 0, 0, 0], ["Y", "2b", 0.5, 0, 0.2067], ["Co", "2a", 0, 0, 0.7946], ["Ge", "2a", 0, 0, 0.362], ["Ge", "2a", 0, 0, 0.6493], ["Ge", "2b", 0.5, 0, 0.543], ["Ge", "2b", 0.5, 0, 0.8628]]}}, "notes_on_the_results": {"notes": ["The relaxed crystal is itself among the listed phases, one built by analogy with a form of Tb₂CoGe₄.", "This is the lowest state found from nine collinear starts. The list's distances and energies, per Co, are from rougher runs with fewer k-points, on the structure relaxed from parallel spins. With the two compared states relaxed and with the full k-points, the lowest of them no longer lies lower."]}, "run_times": {"relaxation_and_ground_state": ["r²SCAN single point (7 atoms, 64 k-points, spin-polarised): 19 s on 4 vCPUs (AMD EPYC).", "r²SCAN relaxation, 5 runs: from 22 s (7 atoms, 270 k-points, spin-polarised, 7 steps) to 63 s (14 atoms, 160 k-points, spin-polarised, 5 steps) on 16 vCPUs (AMD EPYC), summing to 3.3 min.", "r²SCAN single point, 8 runs (7 atoms): from 11 s (280 k-points, light settings) to 33 s (768 k-points) on 4 vCPUs (AMD EPYC), summing to 3.0 min.", "r²SCAN single point, 9 runs (spin-polarised): from 18 s (14 atoms, 135 k-points, light settings) to 84 s (14 atoms, 384 k-points) on 16 vCPUs (AMD EPYC), summing to 6.5 min.", "r²SCAN single point with band energies (7 atoms, 320 k-points, bands at 274 k-points): 12 s on 16 vCPUs (AMD EPYC).", "Together these used 2.9 vCPU-hours."]}}